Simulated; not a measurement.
{"formula": "CaRuBN", "space_group": "P4/nmm", "property": "Mössbauer parameters", "of": {"nucleus": "99Ru"}, "method": {"name": "r²SCAN", "program": "dft", "known_error": "In our tests its isomer shifts missed 11 measured ones by 0.06 mm/s on average, of a range of 1.9."}, "notes": ["The parameters are for atoms at rest. Velocities are for the γ ray of 89.4 keV. The coupling is eQVzz, for the excited level's tabulated quadrupole moment Q of +231 mb (Stone, IAEA, INDC(NDS)-0833, 2021).", "The hyperfine field rests on the calculated magnetic order, leaves out its orbital and dipolar parts, which can be as large, and isn't given as a value. In our tests on two oxides, with parallel spins, it was 0.9 and 2.9 times the measured one.", "The isomer shift is against Ru metal, from the density at the nucleus by a straight line that is fitted to the measured shifts of 11 sites. Four of those are complex ions, which we calculated in salts of our own choice. We haven't compared this nucleus's calculated couplings with measured ones.", "The gradients are those of the magnetic state, whose order, uneven filling of the orbitals or slight distortion can give a site a gradient or an asymmetry that the structure's symmetry forbids.", "The gradient at Ru depends on how its open d shell is filled, which spin–orbit coupling, left out here, can change. In our tests on four salts of Fe with nearly degenerate d orbitals, the splittings were mostly 1.6 to 3 times too large.", "The remaining notes are on the crystal's structure and ground state.", "r²SCAN can give a metal moments that are too large, or that the real one lacks, and can choose the wrong order."], "caution": "Some of these results are doubtful; see the notes after them.", "values": {"sites": {"Ru": {"isomer_shift_mm_per_s": -0.02, "quadrupole_coupling_mm_per_s": -0.09, "Vzz_1e21_V_per_m2": -1.16, "asymmetry": 0, "Vzz_axis": "along c", "contact_hyperfine_field_T": null}}}, "structure": {"origin_choice": 2, "cell": {"a": 3.59, "c": 8.04}, "sites": [["Ca", "2c", 0.25, 0.25, 0.3483], ["Ru", "2a", 0.75, 0.25, 0], ["B", "2c", 0.25, 0.25, 0.819], ["N", "2c", 0.25, 0.25, 0.6483]], "relaxed_in": "r²SCAN", "starting_structure": "a calculated one from the Alexandria database"}, "ground_state": {"method": "r²SCAN", "program": "dft", "energy_above_hull_meV_per_atom": 102, "magnetic_order": "ferromagnetic", "kind_of_order_is_decided_in_this_method": false}, "notes_on_the_results": {"notes": ["At Ru, a coarser mesh of k-points changes the quadrupole coupling by 0.01 mm/s.", "At Ru the calculation gives a contact hyperfine field of −6.9 T, counted as positive along the crystal's net spin moment.", "By Löwdin's projections, Ru's d orbitals hold 7.23 electrons, and dxy + dx²−y² − (dxz + dyz)/2 − dz² is −0.32, with z along the axis of Vzz. These counts move charge from anions to cations, so they compare only between sites with like neighbours, and to about 0.03 electron. A positive imbalance makes Vzz more positive, but uneven p orbitals, which aren't counted, often outweigh it.", "The remaining notes are on the crystal's structure and ground state.", "The magnetic order is undecided, since the lowest states are too close to rank with confidence.", "The ground state leaves out spin–orbit coupling, which is strong on Ru, and can change or remove the moments, and with them the order and any gap."]}, "run_times": {"this_property": ["r²SCAN single point with electric field gradients, 2 runs (8 atoms, spin-polarised): 26 s (1,800 k-points) and 27 s (3,584 k-points) on 16 vCPUs (Intel Xeon).", "r²SCAN single point (8 atoms, 800 k-points, spin-polarised): 31 s on 4 vCPUs (AMD EPYC).", "Together these used 16 vCPU-minutes."]}}